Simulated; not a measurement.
{"formula": "ScNi2Sb", "space_group": "P6_3/mmc", "property": "optical response and colour of a metal", "method": {"name": "r²SCAN", "program": "dft", "known_error": "In our tests on 21 metals, its reflectance near 633 nm missed the measured one by 4 percentage points in the median, but by 19 to 28 in copper, TiN and AuAl₂, and in an earlier test by 38 in VN."}, "notes": ["The spectrum is that of independent particles, without local fields or spin–orbit coupling. The free electrons' damping isn't calculated, but taken as 0.1 eV. The transitions between bands are smeared by 0.1 eV, and their lifetimes, which would smooth peaks and dips, are left out.", "A reflectance is a flat surface's at normal incidence, and the colour is that of its mirror reflection in daylight. They and ε are means over polarisations. The film is free-standing and has that mean ε, and the sunlight is AM1.5G. The sphere is far smaller than the wavelength, and a value for a range is a mean over photon energy. The dip is the lowest clear local minimum from 390 to 750 nm, and its place is only rough.", "The lowest plasmon is taken as the first energy at which ε₁ rises through zero with an ε₂ under 2, or under 5 if that zero is sharp. The strongest peak of energy loss can lie far higher. Over 8 eV ε₁ often grazes zero, so the plasmon can be many eV wide, and another zero could have counted. Its energy hasn't been tested against measurement."], "values": {"unscreened_plasma_energy_of_free_electrons_eV": 3.79, "least_unscreened_plasma_energy_over_polarisations_eV": 2.07, "polarisation_of_plasmon_and_onset": "across c", "lowest_plasmon_eV": 14.82, "interband_onset_eV": null, "reflectance_percent": {"450 nm": 40, "550 nm": 42, "633 nm": 45, "650 nm": 48}, "permittivity_at_633_nm": {"ε1": 0.66, "ε2": 12}, "dip_in_reflectance": {"wavelength_nm": 470, "reflectance_percent": 39}, "interband_ε2": {"0.5 eV": 13, "0.75 eV": 31, "1 eV": 50, "1.25 eV": 27, "1.5 eV": 18, "2 eV": 12, "3 eV": 15, "5 eV": 11}, "colour_CIELAB": {"L*": 71, "a*": 2, "b*": 2, "C*": 3}, "sunlight_absorbed_by_an_opaque_piece_percent": 47, "daylight_through_a_10_nm_film_percent": 35, "width_of_hyperbolic_range_eV": 0.17, "absorption_of_a_small_sphere_in_water_um2_per_um3": {"400 to 700 nm": 15, "700 to 1350 nm": 6.1}, "mean_interband_ε2_from_800_to_2500_nm": 30}, "structure": {"cell": {"a": 4.195, "c": 8.229}, "sites": [["Sc", "2c", "1/3", "2/3", 0.25], ["Ni", "4f", "1/3", "2/3", 0.591], ["Sb", "2a", 0, 0, 0]], "relaxed_in": "r²SCAN", "starting_structure": "a calculated one from the Alexandria database"}, "ground_state": {"method": "r²SCAN", "program": "dft", "energy_above_hull_meV_per_atom": 140, "magnetic_order": "none"}, "notes_on_the_results": {"notes": ["The free electrons' plasma energy is 3.79 eV (4.4 across c and 2.1 along c). The plasmon is given for light polarised across c, where the crystal conducts best. That polarisation's ε₁ first rises through zero at 0.68 eV, but with an ε₂ of 26 that is too damped to count as a plasmon. The lowest zero that is sharp, or has little loss, is the plasmon at 14.82 eV.", "Up to 8 eV, the mean ε₂ of the transitions between bands has local peaks of 50 at 1.0 eV, 15 at 3.0 eV and 8.6 at 6.4 eV. For light polarised across c, the ε₂ of the transitions between bands is already over 1 at 0.3 eV, the lowest energy that is looked at, so no onset is given. A clear window, in which it stays under 1 just above the plasmon, is looked for only where the plasmon lies under 5 eV.", "At 633 nm, by axis, ε is −1.2 + 12i across c and 4.3 + 12i along c. Depending on the polarisation, it reflects 48% across c and 40% along c, a contrast of 7 points by the unrounded values.", "The absorption of a small sphere of it in water has no strong, clear peak between 0.5 and 5 eV, but rises to 44 μm² per μm³ by 5 eV. The sphere's plasmon needs ε₁ near −3.5 and a small ε₂.", "From 0.37 eV to 0.54 eV the crystal is hyperbolic: ε₁ is negative for one polarisation and positive for another, and in both larger in size than ε₂. The loss matters least at 0.41 eV, where ε is −80 + 37i across c and 23 + 10i along c. Its lower end is set by the positive ε₁, and just beyond it ε is 10 + 12i along c. Its upper end is set by the negative ε₁, and just beyond it ε is −25 + 26i across c."]}, "run_times": {"this_property": ["r²SCAN single point with independent-particle optics (8 atoms, 726 k-points, 133 bands, k·p interpolation between the k-points): 2.2 min on 4 vCPUs (Intel Xeon)."]}}